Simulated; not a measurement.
{"property": "XPS core-level shifts at a defect", "host": "β-Ga₂O₃", "formula": "Ga2O3", "space_group": "C2/m", "defect": "Y on a site of Ga", "symbol": "Y_Ga(0)", "charge": 0, "series": ["Core-level shifts of the host's atoms around a guest on a site of Ga in β-Ga₂O₃"], "method": "Every value is calculated by DFT, and not measured, in the plane-wave PAW program VASP 6.6.1. The cell has 170 sites, on a lattice from r²SCAN in our DFT code, with one mean-value k-point, a cutoff of 410 eV, a finer grid for the density than usual and the PAW files Ga_d_GW, O and Y_sv. The start is the lowest state of this charge in an earlier search of many sites, shapes and spins, in r²SCAN and HSE06. Its relaxation is in the meta-GGA r²SCAN, as a closed shell. That state's bonds, charges and core levels are used to choose at most three atoms, within 5.5 Å of the defect. On that structure, r²SCAN, the screened hybrid HSE06 and the GGA PBEsol give each one's binding energy as the difference of two total energies (ΔSCF), without and with a whole core hole. Its electron leaves the cell, the valence electrons relax, and the atoms and the other core electrons are held. The hole has no spin, and there is no spin–orbit coupling. Such an energy holds a constant of the PAW file, so only its shift is given, from a reference in the same supercell. Our own code aligns each cell with the perfect one by its far atoms' core levels, and takes out the potential of a charged defect's images, as Kumagai and Oba's point charges (Phys. Rev. B 89, 195205) in the crystal's calculated static permittivity. Bader charges are from critic2, with the smooth valence density summed in the whole density's basins, so they can differ from all-electron ones. The warm-ups start from neutral atoms' density, which in a charged cell draws a harmless warning from VASP's mixer (BRMIX).", "definitions": "A positive shift is to a higher binding energy. It's that between two peaks of one sample, with one Fermi level, in the limit of few defects. A defect that moves the Fermi level also moves all the peaks together, which isn't counted. A charged defect's own potential is counted, with no screening by free carriers or by a nearby defect of the other sign. The initial-state part is from the Kohn–Sham core level in the ground state, and the screening part is the rest, which is negative where the electrons screen the hole better than at the reference. The final state is the one that an SCF with a closed shell reached, and there are no satellites, widths or intensities. Few atoms lie beside a dilute defect, so a shift doesn't show that its peak could be seen. A small v is a vacancy.", "lab_check": "This method missed its lab check, whose mark was a mean miss of 25%. On 36 shifts of a host's atom with one or two known bonds changed, r²SCAN's mean miss was 0.63 eV, or 56% of the measured shifts' mean size (59% in HSE06 and 52% in PBEsol). Of the 34 that were measured at 0.3 eV or more, it gave 33 the right sign and 1 almost no shift, but it gave the smaller shift of Si–H in silicon the wrong sign. All are lines of O, C, Si, Ge or As, so no metal's line was checked, and none was measured at a lone defect in a bulk crystal. They are of the same bond at a surface, at an interface or in a film, where its strain, screening and charge differ. Our shift was too large in 13 of the 14 where our defect was charged (mostly O–H), and too small in 15 of the 22 where it was neutral. On 6 shifts between two forms of a guest, mostly in heavily doped or implanted samples, r²SCAN's mean miss was 2.55 eV (89%), with every sign right. Most of that miss is from two shifts in SiO₂ between forms of opposite charge, which it made about 2.5 times too large.", "known_error": "In our tests in r²SCAN, a cell about twice as large moved 35 shifts at 16 charged defects by a mean 0.02 eV (1.5% of their mean size) and at most 0.08, and 12 shifts at 6 neutral ones by a mean 0.04 eV (6%) and at most 0.15, at a deep defect in silicon. A cutoff of 600 eV with harder PAW files for the light elements moved 20 shifts by a mean 0.01 eV (0.7%). Like atoms' core levels in the perfect cells differ by up to 0.04 eV, and mostly by under 0.01, so a shift of under 0.1 eV means little. Searching 47 defects again, with three times the random moves, found a state that was over 0.1 eV lower at 5 of their 154 stable charges (3%), all in oxides.", "notes": ["Y's own line isn't given, as this defect is the reference for Y's other forms in this crystal."], "lines": [{"line": "O 1s", "atom": "O2", "which": "the O whose bonds the defect changes most, or one of several such, which is on or near a site of its own, 2.1 Å from the nearest part of the defect", "neighbours_in_r²SCAN": "2 Ga at 1.82 Å and 1 Y at 2.14 Å", "Bader_charge_in_r²SCAN_e": -1.34, "against": "the line of O on the same kind of site in the perfect crystal", "shift_eV": {"r²SCAN": -0.3, "HSE06": -0.31, "PBEsol": -0.29}, "shift_from_the_mean_line_of_all_its_sites_eV": {"r²SCAN": -0.18, "HSE06": -0.18, "PBEsol": -0.18}, "agreement_between_methods": "The three methods agree on the sign. They span 0.02 eV, or 7% of their mean size.", "parts_in_r²SCAN_eV": {"initial_state": -0.4, "screening": 0.1}, "alignment_and_images_included_in_r²SCAN_eV": 0.03, "reference_sites_in_r²SCAN": [{"share": 0.33, "neighbours": "4 Ga at 1.87 to 2.08 Å", "Bader_charge_e": -1.31, "shift_from_the_mean_eV": 0.1}, {"is_this_atom's": true, "share": 0.33, "neighbours": "3 Ga at 1.84 to 1.94 Å", "Bader_charge_e": -1.3, "shift_from_the_mean_eV": 0.12}, {"share": 0.33, "neighbours": "3 Ga at 1.84 to 1.94 Å", "Bader_charge_e": -1.3, "shift_from_the_mean_eV": -0.22}]}, {"line": "O 1s", "atom": "O10", "which": "of the O at and around the defect, the one with the largest positive initial-state shift, which is on or near a site of its own, 3.1 Å from the nearest part of the defect", "neighbours_in_r²SCAN": "3 Ga at 1.86 to 1.98 Å", "Bader_charge_in_r²SCAN_e": -1.31, "against": "the line of O on the same kind of site in the perfect crystal", "shift_eV": {"r²SCAN": 0.21, "HSE06": 0.21, "PBEsol": 0.2}, "shift_from_the_mean_line_of_all_its_sites_eV": {"r²SCAN": 0.34, "HSE06": 0.34, "PBEsol": 0.31}, "agreement_between_methods": "The three methods agree on the sign. They span 0.01 eV, or 5% of their mean size.", "parts_in_r²SCAN_eV": {"initial_state": 0.32, "screening": -0.11}, "alignment_and_images_included_in_r²SCAN_eV": 0.03, "reference_sites_in_r²SCAN": [{"share": 0.33, "neighbours": "4 Ga at 1.87 to 2.08 Å", "Bader_charge_e": -1.31, "shift_from_the_mean_eV": 0.1}, {"is_this_atom's": true, "share": 0.33, "neighbours": "3 Ga at 1.84 to 1.94 Å", "Bader_charge_e": -1.3, "shift_from_the_mean_eV": 0.12}, {"share": 0.33, "neighbours": "3 Ga at 1.84 to 1.94 Å", "Bader_charge_e": -1.3, "shift_from_the_mean_eV": -0.22}]}], "structure_in_r²SCAN": {"shape": "One Y lies on a 6-fold site of Ga, with 6 O at 2.14 to 2.30 Å. The site of Ga that holds Y is of kind 2 of 2, which has 6 O at 1.94 to 2.07 Å in the perfect crystal.", "largest_force_eV_per_Å": 0.04, "triplet_above_the_closed_shell_at_this_structure_and_k_point_eV": 3.66, "nearest_and_most_shifted_atoms": {"columns": "atom, x, y and z (Å from the defect's middle), Bader charge (e), and initial-state shift (eV; Ga 2p and O 1s) from its own site in the perfect crystal, or for one of the defect's own atoms from its reference", "rows": ["Y1 0.000 0.000 0.000 +2.23 –", "O2 -2.123 -0.001 -0.238 -1.34 -0.40", "O3 0.468 -1.767 -1.138 -1.33 -0.34", "O4 0.468 1.768 -1.139 -1.34 -0.34", "O5 2.060 0.000 0.905 -1.34 -0.30", "O6 -0.117 -1.647 1.597 -1.34 -0.24", "O7 -0.119 1.649 1.595 -1.34 -0.24", "Ga8 0.024 -3.123 0.152 +2.00 -0.04", "Ga9 0.019 3.125 0.147 +2.00 -0.03", "O10 -1.057 0.000 -2.967 -1.31 +0.32", "Ga11 1.769 1.536 2.255 +2.00 -0.02", "Ga12 1.775 -1.539 2.258 +2.00 -0.02", "Ga13 -0.095 -1.585 -2.864 +1.90 +0.05", "Ga14 -0.094 1.584 -2.866 +1.90 +0.06", "Ga15 3.332 0.003 -0.454 +1.90 +0.01", "Ga16 -2.999 1.569 -0.509 +1.91 -0.04", "Ga17 -2.982 0.000 -3.412 +1.99 +0.13"]}, "primitive_cell_Å": ["0.0000 3.0398 0.0000", "-1.3888 0.0000 5.6410", "6.1283 -1.5199 0.0022"], "supercell_matrix": [[-2, -2, -1], [-4, 1, 0], [1, -1, -2]], "nearest_image_Å": 12.6}, "run_times": ["r²SCAN relaxation in VASP, with core levels and a triplet's single point (170 atoms): 1,247 s on 16 vCPUs (AMD EPYC).", "r²SCAN relaxation of the perfect cell in VASP, with core levels (170 atoms): 1,010 s on 16 vCPUs (AMD EPYC).", "r²SCAN single point in VASP, and its Bader charges in critic2, 2 runs (170 atoms): 532 to 614 s each on 16 vCPUs (AMD EPYC, Intel Xeon).", "r²SCAN single points without a core hole and with each, in VASP, from a semilocal warm-up, 2 runs (170 atoms): 887 to 1,488 s each on 16 vCPUs (AMD EPYC).", "HSE06 single point without a core hole, in VASP, from a semilocal warm-up, 2 runs (170 atoms): 2,408 to 3,355 s each on 16 vCPUs (AMD EPYC).", "HSE06 single point with a core hole, in VASP, from a semilocal warm-up, 5 runs (170 atoms): 2,647 to 3,388 s each on 16 vCPUs (AMD EPYC, Intel Xeon).", "PBEsol single points without a core hole and with each, in VASP, from a semilocal warm-up, 2 runs (170 atoms): 742 to 759 s each on 16 vCPUs (AMD EPYC).", "PBEsol single point without a core hole, in VASP, from a semilocal warm-up (170 atoms): 371 s on 16 vCPUs (AMD EPYC)."]}